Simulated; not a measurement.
{"formula": "ZrAu4", "space_group": "I4/m", "property": "Bader charges", "method": {"name": "r²SCAN, with Bader's analysis of the density", "program": "our DFT code", "known_error": "In our tests on over 100 crystals, our DFT code's and VASP's mean charges of an element differed by 0.01 e in the median, and by about 0.3 e at most, in perchlorates, where our DFT code's match a calculation with all the electrons."}, "notes": ["A Bader charge is not an oxidation state: in a salt it's usually smaller, and in an alloy it also counts how the atoms share the space.", "Our own script averages the atoms' charges, and gives any maximum of the density on a bond between two like atoms of a non-metal or metalloid to those atoms.", "Electrons between the atoms, as in an electride, count as an atom's unless the density has a maximum there.", "The values leave out spin–orbit coupling."], "caution": "The crystal's structure or ground state is in some doubt; see the notes after the results.", "structure": {"cell": {"a": 6.62, "c": 4.116}, "sites": [["Zr", "2a", 0, 0, 0], ["Au", "8h", 0.2036, 0.3953, 0]], "relaxed_in": "r²SCAN", "starting_structure": "a guess, made by putting other elements into another crystal's structure, and relaxing or resizing it with learned potentials"}, "values": {"mean_charges_e": {"Zr": 1.86, "Au": -0.47}, "mean_basin_volumes_Å3": {"Zr": 12.8, "Au": 19.3}}, "ground_state": {"method": "r²SCAN", "program": "our DFT code", "energy_above_hull_meV_per_atom": 14, "magnetic_order": "none"}, "notes_on_the_results": {"notes": ["The remaining notes are on the crystal's structure and ground state.", "The crystal lies 14 meV per atom above another structure of this formula, one from the Materials Project in space group Pnma."]}, "run_times": {"this_property": ["Our DFT code, r²SCAN single point with Bader charges (5 atoms, 1,215 k-points): 39 s on 4 vCPUs (Intel Xeon)."]}}